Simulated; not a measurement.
{"title": "The residual resistivity of RuAl (CsCl type) with C between the sites, 11.8 for each 100 of all its sites", "composition, at.%": {"Ru": 44.7, "Al": 44.7, "C": 10.5}, "the perfect crystal": "RuAl (CsCl type), Pm-3m (221)", "series": ["The residual resistivity of RuAl (CsCl type) with C between the sites", "The residual resistivity of RuAl (CsCl type) with defects, about 12 for each 100 of all the crystal's sites", "The residual resistivity of conductors with C between the sites, about 12 for each 100 of all the crystal's sites"], "method": "The Kubo–Greenwood formula, summed by our own script on the levels and velocities of plane-wave PAW DFT in VASP 6.6.1, in r²SCAN, PBEsol and LDA, all on structures that PBEsol relaxed at 520 eV on 2×2×2 k-points. Each method has one self-consistent run on each cell, on 8 other inequivalent k-points, at 400 eV, with a Gaussian smearing of 0.1 eV and the PBE PAW datasets C, Al and Ru. The runs have no spin, and no moments were tried. A periodic cell conducts perfectly by itself, so each one's conductivity, as a mean over directions, was summed with an added scattering rate η of 0.1 to 0.5 eV (a Lorentzian's half width), and fitted to 1/(ρ + aη) + cη. The result is the cells' mean ρ, and the extrapolation is our own. The atoms are at rest, so it leaves out phonons, as well as grain boundaries, surfaces, spin–orbit coupling and localisation beyond the cell.", "structures found by": "Three supercells of different shapes each had 106 Ru and 106 Al sites. In each, 25 C atoms were put at random, but at least 2.45 Å apart, on images of one place. That place is the lowest that the learned potential PET-MAD found for a lone one, by relaxing it from 4 holes and points between neighbours. Each cell was shaken and relaxed on PET-MAD, and PBEsol then relaxed its atoms and its cell. The disorder is frozen in, and wasn't annealed. We didn't calculate whether the crystal would hold so much, or would hold it in this form, so a real film may instead have other defects, clusters or a second phase.", "our tests": "We compared about 680 of our results with about 3 defects for each 100 sites, in PBEsol, with the dilute limit by another method and program, which they needn't match exactly. In hosts with ample carriers, about 530 defects with no spin gave a median of 0.99 times that limit, with four fifths between 0.78 and 1.22 times, and all between 0.3 and 2.5. Another 70 weak scatterers, whose limit is under 5 µΩ·cm, gave 0.8 to 2.3 times, and 34 that were run with spin 0.2 to 1.9. In semimetals and other hosts with few carriers, 46 gave 0.1 to 3.3 times. That leaves out the cases that we call unresolved and ten whose guests lay in another place, and no larger amount was compared. The functionals share these errors, so their spread is no bound on them.", "lab check": "This method narrowly passed its lab check on crystals. r²SCAN (or PBEsol, for three with moments) was off by a factor of 1.32 on average, where our limit for passing is 1.35, against the measured residual resistivities of 21 crystals with 2 to 26% of vacancies or solutes. It gave 0.6 to 1.3 times the measured value, but 3.5 times for one nitride whose perfect crystal is unstable. It put in the right order all ten pairs that differ only in amount, and whose measured values differ by over 20%. None had interstitials or exchanged atoms, and none was of NiAl, TiN, Ru, Mo, Rh or Ir.", "results": {"r²SCAN": {"the residual resistivity, in µΩ·cm": 87.6, "the same from each cell alone, µΩ·cm": [79.8, 93.0, 90.1], "the same from η of 0.2 to 0.6 eV, µΩ·cm": 93.0, "the same for the perfect crystal, which should give zero, µΩ·cm": 0.2, "states at the Fermi level, per eV and atom": 0.31, "the perfect crystal's states there": 0.78}, "PBEsol": {"the residual resistivity, in µΩ·cm": 84.7, "the same from each cell alone, µΩ·cm": [78.2, 86.1, 89.8], "the same from η of 0.2 to 0.6 eV, µΩ·cm": 91.2, "the same for the perfect crystal, which should give zero, µΩ·cm": 0.2, "states at the Fermi level, per eV and atom": 0.33, "the perfect crystal's states there": 0.81}, "LDA": {"the residual resistivity, in µΩ·cm": 83.4, "the same from each cell alone, µΩ·cm": [76.9, 84.8, 88.6], "the same from η of 0.2 to 0.6 eV, µΩ·cm": 89.8, "the same for the perfect crystal, which should give zero, µΩ·cm": 0.2, "states at the Fermi level, per eV and atom": 0.33, "the perfect crystal's states there": 0.81}}, "the methods' range, as % of their mean": 5, "the resistivity over the number of defects for each 100 of all the sites, µΩ·cm": {"r²SCAN": 7.4, "PBEsol": 7.2, "LDA": 7.1}, "the relaxed cells, in PBEsol": {"density, g/cm³": 7.69, "the perfect crystal's density, g/cm³": 8.06, "swelling over the perfect crystal with as many sites, % by volume (unsure by 0.5 points or more)": 7.1, "a guest's mean number of host atoms within 1.25 times its distance from the second nearest": {"Al": 2.0, "Ru": 4.0}, "the largest principal strain of any cell against the perfect crystal, at equal volumes, % (unsure by up to 2 points)": 0.9, "rms move of the atoms from their sites, Å": 0.23, "shortest and typical distance from an atom of the first element to the nearest of the second, Å": {"C–C": [3.03, 3.58], "C–Al": [1.88, 1.93], "C–Ru": [1.98, 2.03], "Al–Al": [2.43, 2.71], "Al–Ru": [2.39, 2.52], "Ru–Ru": [2.82, 2.92]}}, "the first cell": {"vectors, Å": [[-0.005, -12.283, 6.057], [3.025, -6.151, -12.135], [15.169, 3.083, 3.041]], "atoms, Å": [["C", 10.63, -4.58, -3.01], ["C", 1.6, -10.82, -0.03], ["C", 10.65, -12.27, -1.51], ["C", 10.62, -6.17, 1.47], ["C", 13.65, -4.6, 6.05], ["C", 9.08, -1.47, -1.5], ["C", 9.12, -7.79, 4.53], ["C", 4.55, -13.86, -5.98], ["C", 13.59, -6.08, -4.49], ["C", 9.08, -1.44, 1.59], ["C", 7.49, -6.16, -7.57], ["C", 10.56, -9.22, -7.6], ["C", 13.71, 0.02, -1.56], ["C", 7.57, -13.72, 0.04], ["C", 7.48, -15.34, -4.58], ["C", 9.14, -10.69, -4.56], ["C", 1.51, -3.1, -1.61], ["C", 13.68, -12.34, -4.61], ["C", 12.14, -1.51, -4.59], ["C", 7.47, -6.18, 1.62], ["C", 12.07, -7.55, -1.55], ["C", 3.01, -13.72, -1.4], ["C", 16.77, -3.07, -7.57], ["C", 4.61, -4.62, 3.02], ["C", 1.47, -7.75, -0.08], ["Al", 4.51, -10.77, -7.59], ["Al", 4.53, -16.92, -4.46], ["Al", 4.55, -13.75, -4.1], ["Al", 4.94, -13.81, -1.44], ["Al", 4.48, -10.74, -4.53], ["Al", 4.54, -10.71, -1.54], ["Al", 4.53, -10.74, 1.57], ["Al", 4.45, -10.78, 4.61], ["Al", 4.49, -7.75, -7.6], ["Al", 4.54, -7.67, -4.6], ["Al", 4.55, -7.69, -1.57], ["Al", 4.53, -7.79, 1.53], ["Al", 4.49, -7.67, 4.59], ["Al", 4.56, -4.58, -7.53], ["Al", 4.54, -4.61, -4.57], ["Al", 4.51, -4.7, -1.59], ["Al", 4.4, -4.65, 1.1], ["Al", 7.49, -10.82, -7.19], ["Al", 4.53, -13.78, 1.62], ["Al", 4.43, -1.49, -1.5], ["Al", 4.4, -1.59, 1.48], ["Al", 7.46, -4.98, -10.57], ["Al", 7.58, -13.41, -4.53], ["Al", 7.67, -13.73, -1.9], ["Al", 7.21, -10.64, -4.49], ["Al", 7.49, -10.64, -1.53], ["Al", 7.51, -10.79, 1.61], ["Al", 7.45, -10.77, 4.6], ["Al", 7.47, -8.08, -7.52], ["Al", 7.49, -7.65, -4.53], ["Al", 7.44, -7.71, -1.52], ["Al", 7.45, -8.13, 1.55], ["Al", 7.19, -7.82, 4.62], ["Al", 10.64, -13.94, -4.55], ["Al", 7.53, -4.25, -7.52], ["Al", 7.5, -4.58, -4.47], ["Al", 7.44, -4.61, -1.49], ["Al", 7.5, -4.25, 1.42], ["Al", 7.68, -4.98, 4.61], ["Al", 7.42, -1.54, -4.09], ["Al", 7.13, -1.52, -1.44], ["Al", 7.11, -1.47, 1.54], ["Al", 10.64, -7.29, -7.51], ["Al", 7.55, 1.52, 1.5], ["Al", 10.62, -14.19, -1.63], ["Al", 11.07, -10.71, -4.59], ["Al", 10.61, -10.34, -1.57], ["Al", 10.6, -10.78, 1.52], ["Al", 10.73, -10.73, 4.54], ["Al", 10.57, -7.6, -4.57], ["Al", 10.14, -7.67, -1.48], ["Al", 10.58, -8.12, 1.5], ["Al", 11.05, -7.79, 4.53], ["Al", 13.69, -14.27, -4.5], ["Al", 10.59, -4.59, -7.64], ["Al", 10.53, -4.55, -4.94], ["Al", 10.49, -4.55, -1.09], ["Al", 10.62, -4.23, 1.6], ["Al", 10.67, -4.56, 4.48], ["Al", 10.22, -1.5, -4.53], ["Al", 11.01, -1.51, -1.47], ["Al", 11.04, -1.45, 1.44], ["Al", 13.76, -7.63, -7.64], ["Al", 10.72, 1.49, 1.51], ["Al", 13.7, -13.89, -1.56], ["Al", 13.74, -10.43, -4.52], ["Al", 13.68, -10.69, -1.55], ["Al", 13.62, -10.68, 1.42], ["Al", 13.76, -10.34, 4.55], ["Al", 13.79, -7.97, -4.67], ["Al", 13.99, -7.69, -1.57], ["Al", 13.68, -7.7, 1.44], ["Al", 13.7, -7.63, 4.54], ["Al", 13.64, -7.68, 7.64], ["Al", 13.72, -4.61, -7.61], ["Al", 13.79, -4.19, -4.65], ["Al", 13.7, -4.6, -1.57], ["Al", 13.68, -4.6, 1.39], ["Al", 13.61, -4.65, 4.13], ["Al", 16.72, -10.73, -4.15], ["Al", 14.08, -1.5, -4.57], ["Al", 13.76, -1.92, -1.59], ["Al", 13.74, -1.6, 1.47], ["Al", 13.7, -1.56, 4.49], ["Al", 13.72, 1.56, 1.55], ["Al", 16.76, -5.03, -7.59], ["Al", 16.7, -13.39, -1.46], ["Al", 16.68, -10.67, -1.42], ["Al", 16.27, -10.74, 1.48], ["Al", 1.52, -13.72, 1.59], ["Al", 16.73, -7.67, -4.55], ["Al", 16.74, -7.64, -1.59], ["Al", 1.45, -10.67, -1.96], ["Al", 1.5, -10.69, 1.92], ["Al", 1.52, -10.7, 4.62], ["Al", 16.77, -4.64, -4.59], ["Al", 16.75, -4.62, -1.64], ["Al", 1.56, -7.75, -2.01], ["Al", 1.57, -7.7, 1.82], ["Al", 4.57, -13.75, -7.86], ["Al", 16.78, -1.51, -4.52], ["Al", 1.59, -4.67, -4.6], ["Al", 1.57, -5.04, -1.64], ["Al", 1.5, -4.67, 1.47], ["Al", 1.48, -1.16, -1.52], ["Al", 4.53, -7.75, -10.62], ["Ru", 15.14, -3.1, 6.04], ["Ru", 18.14, -15.27, -2.94], ["Ru", 3.1, -15.32, -5.99], ["Ru", 3.06, -15.29, -2.91], ["Ru", 3.11, -12.34, -6.0], ["Ru", 3.02, -12.34, -2.89], ["Ru", 3.04, -12.23, 0.03], ["Ru", 3.04, -12.25, 3.05], ["Ru", 3.09, -9.32, -9.15], ["Ru", 3.02, -9.26, -6.12], ["Ru", 3.08, -9.26, -3.12], ["Ru", 2.91, -9.29, -0.02], ["Ru", 3.04, -9.2, 3.12], ["Ru", 3.02, -6.17, -9.16], ["Ru", 3.1, -6.12, -6.13], ["Ru", 3.11, -6.19, -3.14], ["Ru", 2.99, -6.36, -0.05], ["Ru", 3.14, -6.09, 3.01], ["Ru", 3.04, -15.18, -0.01], ["Ru", 2.95, -3.09, -3.02], ["Ru", 2.92, -3.09, -0.11], ["Ru", 2.93, 0.0, 0.05], ["Ru", 6.0, -15.31, -6.0], ["Ru", 6.1, -15.36, -3.06], ["Ru", 5.96, -12.32, -6.01], ["Ru", 6.06, -12.19, -2.97], ["Ru", 6.16, -12.31, 0.07], ["Ru", 5.97, -12.22, 3.1], ["Ru", 6.1, -9.35, -9.15], ["Ru", 5.96, -9.23, -6.05], ["Ru", 6.0, -9.17, -3.01], ["Ru", 5.94, -9.28, 0.01], ["Ru", 5.94, -9.27, 3.12], ["Ru", 5.9, -9.23, 6.17], ["Ru", 6.02, -6.24, -9.01], ["Ru", 6.12, -6.13, -6.12], ["Ru", 6.06, -6.14, -3.04], ["Ru", 6.08, -6.2, 0.08], ["Ru", 6.06, -6.14, 3.05], ["Ru", 6.09, -3.0, -5.96], ["Ru", 5.93, -3.11, -2.98], ["Ru", 5.92, -3.07, 0.0], ["Ru", 6.03, -3.15, 3.12], ["Ru", 5.97, 0.04, 0.05], ["Ru", 9.05, -15.4, -3.11], ["Ru", 9.14, -12.25, -5.98], ["Ru", 9.23, -12.14, -3.05], ["Ru", 9.08, -12.26, -0.09], ["Ru", 9.08, -12.29, 3.14], ["Ru", 9.18, -9.25, -6.05], ["Ru", 9.04, -9.18, -3.14], ["Ru", 8.99, -9.28, 0.0], ["Ru", 9.07, -9.3, 3.1], ["Ru", 9.09, -9.28, 6.01], ["Ru", 8.96, -6.14, -8.97], ["Ru", 9.02, -6.11, -6.06], ["Ru", 9.12, -6.0, -3.01], ["Ru", 9.0, -6.17, 0.16], ["Ru", 9.09, -6.29, 3.03], ["Ru", 8.99, -2.96, -6.06], ["Ru", 9.1, -3.04, -2.87], ["Ru", 9.05, -2.88, 0.09], ["Ru", 9.01, -2.94, 3.05], ["Ru", 9.12, 0.0, 0.02], ["Ru", 12.14, -15.48, -3.05], ["Ru", 12.26, -12.46, -6.1], ["Ru", 12.18, -12.32, -3.05], ["Ru", 12.08, -12.31, -0.04], ["Ru", 12.24, -12.34, 2.94], ["Ru", 12.15, -9.18, -6.18], ["Ru", 12.17, -9.03, -3.05], ["Ru", 12.15, -9.14, -0.11], ["Ru", 12.21, -9.27, 2.95], ["Ru", 12.21, -9.24, 6.1], ["Ru", 12.15, -6.17, -9.16], ["Ru", 12.22, -6.06, -6.01], ["Ru", 12.1, -6.07, -3.03], ["Ru", 12.05, -6.19, -0.04], ["Ru", 12.1, -6.2, 2.89], ["Ru", 12.16, -6.11, 6.08], ["Ru", 12.14, -2.99, -6.06], ["Ru", 12.07, -3.09, -3.12], ["Ru", 12.2, -3.11, -0.03], ["Ru", 12.18, -3.03, 3.0], ["Ru", 12.32, 0.07, -0.11], ["Ru", 12.22, 0.01, 2.99], ["Ru", 15.29, -15.42, -2.95], ["Ru", 15.09, -12.28, -3.09], ["Ru", 15.11, -12.23, -0.05], ["Ru", 15.17, -12.24, 3.11], ["Ru", 15.29, -9.29, -6.15], ["Ru", 15.25, -9.17, -3.02], ["Ru", 15.14, -9.2, -0.04], ["Ru", 15.26, -9.04, 3.02], ["Ru", 15.14, -9.09, 6.15], ["Ru", 15.14, -6.18, -6.05], ["Ru", 15.09, -6.1, -3.16], ["Ru", 15.1, -6.11, -0.12], ["Ru", 15.2, -6.14, 2.94], ["Ru", 15.05, -6.05, 6.15], ["Ru", 15.32, -3.02, -6.17], ["Ru", 15.29, -3.08, -3.09], ["Ru", 15.18, -3.13, -0.09], ["Ru", 15.25, -3.19, 2.97], ["Ru", 15.2, 0.01, -0.03], ["Ru", 15.26, -0.1, 2.89]]}, "run_times": ["relaxations with the learned potential PET-MAD, and not DFT, 5 runs (55 to 237 atoms): 30 to 54 s each on 4 vCPUs (AMD EPYC).", "PBEsol relaxation, in VASP, 4 runs (212 to 237 atoms): 862 to 6,921 s each on 32 vCPUs (AMD EPYC, Intel Xeon).", "r²SCAN single point with optical matrix elements, in VASP, 6 runs (212 to 237 atoms): 1,491 to 2,667 s each on 32 vCPUs (AMD EPYC, Intel Xeon).", "PBEsol single point with optical matrix elements, in VASP, 6 runs (212 to 237 atoms): 1,237 to 2,368 s each on 32 vCPUs (AMD EPYC, Intel Xeon).", "LDA single point with optical matrix elements, in VASP, 6 runs (212 to 237 atoms): 1,109 to 2,625 s each on 32 vCPUs (AMD EPYC, Intel Xeon)."]}